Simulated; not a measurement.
{"formula": "KNa(BH4)2", "space_group": "R-3m", "property": "electric field gradients and quadrupole couplings", "method": {"name": "r²SCAN", "program": "dft", "known_error": "In our tests on 74 crystals, 83 quadrupole couplings of various elements lay typically 10% from the measured ones, and within 25% four times in five, though small ones can be far off."}, "notes": ["The gradients are for atoms at rest. Vzz is the tensor's principal value of largest size. A coupling is the size of eQVzz/h, for the isotope's tabulated quadrupole moment Q (Stone, IAEA, INDC(NDS)-0833, 2021). A site's number counts its element's sites in the structure's order.", "Our tests had no ²H.", "The remaining notes are on the crystal's structure and ground state.", "The gap in r²SCAN is typically 20 to 30% too narrow, by our tests."], "caution": "The crystal's structure or ground state is in some doubt; see the notes after the results.", "structure": {"cell": {"a": 4.587, "c": 20.235}, "sites": [["K", "3a", 0, 0, 0], ["Na", "3b", 0, 0, 0.5], ["B", "6c", 0, 0, 0.2384], ["H", "6c", 0, 0, 0.1782], ["H", "18h", 0.1447, 0.8553, 0.2592]], "relaxed_in": "r²SCAN", "starting_structure": "a calculated one from the Materials Project"}, "values": {"sites": {"K": {"Vzz_1e21_V_per_m2": 0.22, "asymmetry": 0.0, "isotope": "39K", "quadrupole_coupling_size_MHz": 0.321, "highest_NQR_line_MHz": 0.16}, "Na": {"Vzz_1e21_V_per_m2": -0.035, "asymmetry": 0.0, "isotope": "23Na", "quadrupole_coupling_size_MHz": 0.088, "highest_NQR_line_MHz": 0.044}, "B": {"Vzz_1e21_V_per_m2": -0.24, "asymmetry": 0.0, "Vzz_axis": "along c (towards a neighbouring H)", "isotope": "11B", "quadrupole_coupling_size_MHz": 0.238, "highest_NQR_line_MHz": 0.119}, "H1": {"Vzz_1e21_V_per_m2": 1.83, "asymmetry": 0.0, "isotope": "2H", "quadrupole_coupling_size_MHz": 0.126, "highest_NQR_line_MHz": 0.095}, "H2": {"Vzz_1e21_V_per_m2": 1.79, "asymmetry": 0.01, "isotope": "2H", "quadrupole_coupling_size_MHz": 0.123, "highest_NQR_line_MHz": 0.093}}}, "ground_state": {"method": "r²SCAN", "program": "dft", "energy_above_hull_meV_per_atom": 1, "magnetic_order": "none"}, "notes_on_the_results": {"notes": ["By Löwdin's projections, B's p orbital along the axis of Vzz holds 0.98 electrons, and the two across it 0.95 each on average. These counts move charge from anions to cations, so they compare only between sites with like neighbours, and to about 0.03 electron. In our tests an imbalance of under 0.2 electron followed the gradient poorly.", "The remaining notes are on the crystal's structure and ground state.", "Only estimates put some other structures of this formula higher, so one may still be lower. They rest on stored DFT results in the DFT code's r²SCAN+rVV10, shifted by a fit to the scale of the DFT code's r²SCAN. Only the shift depends on structures that a learned potential relaxed."]}, "run_times": {"this_property": ["r²SCAN single point with electric field gradients (12 atoms, 320 k-points): 6 s on 4 vCPUs (Intel Xeon).", "r²SCAN single point (12 atoms, 320 k-points): 6 s on 4 vCPUs (Intel Xeon).", "Together these used 48 vCPU-seconds."]}}